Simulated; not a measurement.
{"material": "amorphous SiO₂/largely crystalline HfO₂ with an oxide layer of 50% La and 50% Mg", "family": "dipole layers between amorphous silica and largely crystalline hafnia", "design": {"dopant": "La", "codopant": "Mg", "share": 50}, "added_cations_1e14_per_cm2": {"La": 3.63, "Mg": 3.63}, "method": "Learned potentials made this structure. NEP89 quenched the two films, and PET-MAD relaxed them, and then, with every mass set to 25 u, melted the middle of the stack at 5000 K, held it at 3200 K for 4.5 ps, cooled it to 1400 K in 9 ps and then to 100 K, and relaxed it. r²SCAN at 500 eV (PAW, Γ point, dipole correction) then relaxed it for up to 12 steps, towards 0.12 eV/Å. Atoms tagged 0 stayed where the potentials put them, and those tagged 2 moved as one body. The undoped stacks' and crystalline oxides' values were calculated beforehand in the DFT code, with the same PAW files. A threshold shift is the vacuum step of a blank, which is the same stack with a layer of HfO₂, less this stack's.", "check_against_measurements": "This method missed its check: for six elements, differences between mean shifts were 0.32 V off, where 0.25 was allowed and predicting no change gives 0.44. That supports a large change's direction, and not its size. The other quantities are unchecked.", "limits": "There is no silicon channel, gate metal or fixed charge, and the layer was put at the interface by hand. The potentials have no explicit long-range electrostatics. PET-MAD's energies favour large dipoles more than r²SCAN's do, so it probably exaggerates differences between layers. The slab's free faces can set its gap. The melt's height is fixed by an assumed volume for each oxide, which the added thickness mostly repeats.", "note": "This is one small glass. Its step scatters from glass to glass by 0.6 to 1.2 V, depending on the layer, so only the mean of many is a prediction. A state's shares are as the DFT code divides it among the atoms, and another division would give other shares.", "zero_of_the_shifts": "The blank only adds HfO₂ to HfO₂, which should shift nothing, yet its vacuum step lies 0.26 ± 0.05 V from that of the stack with no layer, for an unknown cause. So the zero of these shifts is unsure by about that much, and those from the blank were mostly more negative than the measured ones.", "threshold_shift_of_all_cells_V": {"mean": -0.512, "standard_error": 0.077, "cells": 128, "mean_from_the_stack_with_no_layer": -0.247}, "r2SCAN": {"vacuum_step_hafnia_less_silica_eV": -1.474, "slab_gap_eV": 4.343, "highest_filled_state_shares": {"O": 0.9, "Si": 0.01, "Hf": 0.0, "La": 0.05, "Mg": 0.03}, "lowest_empty_state_shares": {"O": 0.4, "Si": 0.0, "Hf": 0.58, "La": 0.01, "Mg": 0.0}, "threshold_shift_V": 0.726, "largest_force_left_eV_per_angstrom": 0.093, "dopants": {"La": {"effective_coordination_number": 4.51, "oxygen_bond_angstrom": 2.377, "share_of_its_oxygens_on_Si": 0.44, "share_of_its_oxygens_on_Hf": 0.5}, "Mg": {"effective_coordination_number": 3.83, "oxygen_bond_angstrom": 2.001, "share_of_its_oxygens_on_Si": 0.85, "share_of_its_oxygens_on_Hf": 0.15}}, "Si_O_Si_bridges": 40, "oxygens_on_one_Si": 16, "O_O_bonds": 0}, "structure_from_the_learned_potentials": {"cell_angstrom": [10.5, 10.5, 29.0], "elements": "O Si Si O Si Si O O O O O O O O Si Si O Si O O Si O Si O O O O O O O O O Si Si Si Si O Si O O O O O O O O O Si Si Si O O Si O Si Si Si O O Si O Si O O O O O O O O Si O O O O Hf O Hf Hf O O Hf O O Hf O O O O O O O O O Hf O O O O Hf Hf O Hf Hf Hf O O Hf O Hf O O Hf Hf Hf O Hf O Hf Hf O Hf O O O O O O O O O O O O Hf O O Hf O O Hf Hf O O O O La Mg La O La O La O O O Mg O O Mg O Mg", "tags": "001111010100100111101010100001111000001110011111100001000101111000001001212112212111211222221112121212211222212222211212111111122121111222211212111111111111111111", "positions_angstrom": [[3.792, 8.636, 7.779], [7.759, 6.128, 6.046], [8.986, 1.134, 9.521], [4.155, 9.38, 12.291], [10.426, 8.789, 9.055], [1.305, 7.636, 11.596], [2.529, 9.743, 5.85], [4.301, 5.172, 10.012], [0.84, 8.974, 7.653], [9.561, 7.435, 8.932], [9.82, 1.981, 8.182], [0.315, 0.647, 6.162], [0.643, 8.659, 10.515], [5.934, 2.507, 5.756], [5.158, 8.145, 8.52], [3.323, 0.277, 11.924], [6.37, 2.5, 13.469], [3.054, 1.545, 9.12], [4.493, 4.056, 12.418], [5.305, 6.587, 8.138], [1.393, 9.846, 13.801], [7.894, 6.068, 7.657], [5.187, 5.209, 11.398], [7.062, 10.428, 5.71], [5.588, 2.32, 10.648], [6.581, 5.103, 5.598], [7.075, 1.338, 7.908], [5.059, 8.904, 5.472], [7.426, 7.683, 5.637], [5.168, 8.422, 10.097], [2.814, 7.555, 10.983], [2.239, 2.064, 18.281], [5.327, 2.607, 12.258], [0.003, 4.905, 6.185], [1.467, 10.311, 6.935], [2.9, 5.617, 5.979], [6.392, 8.9, 7.778], [5.436, 4.038, 6.063], [2.162, 5.706, 15.162], [4.955, 6.705, 12.113], [7.419, 0.824, 10.076], [0.161, 3.307, 6.032], [8.515, 2.015, 5.859], [6.692, 4.787, 11.298], [0.674, 6.216, 11.821], [9.515, 2.224, 10.578], [2.288, 2.886, 9.508], [0.836, 2.423, 18.998], [6.094, 1.455, 9.286], [7.073, 1.446, 6.289], [10.377, 5.223, 7.784], [4.625, 1.343, 8.487], [3.629, 8.592, 6.143], [9.204, 4.826, 9.829], [6.535, 8.962, 6.139], [9.963, 1.967, 6.562], [4.356, 5.309, 8.403], [9.897, 2.069, 18.359], [9.2, 5.596, 5.464], [0.812, 5.804, 16.158], [1.4, 8.314, 13.135], [4.284, 8.005, 11.391], [9.551, 10.148, 9.218], [1.372, 5.433, 5.511], [4.016, 4.548, 5.392], [2.956, 5.472, 7.604], [5.168, 4.098, 7.678], [2.117, 0.875, 8.008], [10.485, 10.198, 14.44], [3.246, 7.139, 5.571], [9.157, 5.873, 8.637], [3.198, 0.478, 10.368], [4.318, 7.442, 23.608], [8.635, 4.418, 17.529], [0.821, 10.256, 23.563], [6.027, 0.055, 19.417], [7.755, 6.278, 19.706], [0.82, 3.637, 22.073], [4.321, 8.888, 22.086], [0.854, 5.134, 17.653], [6.072, 5.052, 21.592], [0.808, 8.309, 18.13], [4.402, 6.34, 19.646], [0.846, 7.484, 16.273], [4.319, 3.636, 22.075], [6.117, 6.696, 17.835], [4.274, 9.187, 19.952], [6.072, 10.302, 21.602], [0.819, 5.002, 23.548], [7.818, 10.256, 23.563], [7.822, 5.003, 23.548], [2.57, 5.05, 21.592], [9.814, 7.059, 18.711], [9.138, 4.07, 13.035], [4.246, 7.89, 18.344], [7.817, 2.198, 23.604], [4.198, 7.633, 16.251], [7.817, 7.443, 23.607], [4.167, 2.417, 15.992], [6.069, 6.298, 23.178], [7.87, 7.846, 18.45], [4.318, 2.196, 23.606], [0.82, 8.89, 22.088], [2.605, 0.135, 19.57], [7.731, 2.596, 17.99], [2.57, 2.522, 21.791], [9.57, 7.775, 21.797], [7.82, 8.889, 22.087], [9.568, 10.302, 21.607], [6.07, 5.173, 19.414], [6.069, 7.775, 21.795], [2.569, 10.303, 21.604], [9.569, 6.297, 23.178], [9.568, 1.055, 23.187], [2.569, 6.298, 23.178], [0.845, 1.222, 20.11], [9.425, 5.095, 19.174], [0.82, 2.198, 23.603], [9.539, 0.205, 19.599], [6.069, 1.051, 23.185], [3.517, 4.54, 17.537], [6.22, 7.508, 15.84], [6.212, 5.746, 14.966], [6.045, 9.115, 18.01], [0.833, 3.882, 19.801], [2.312, 7.07, 18.719], [5.961, 1.308, 17.739], [9.569, 2.523, 21.793], [4.324, 10.254, 23.56], [6.06, 3.832, 17.873], [4.321, 5.002, 23.549], [2.598, 9.486, 17.928], [0.797, 9.249, 19.956], [7.772, 1.158, 19.502], [2.687, 5.161, 19.209], [9.57, 5.05, 21.591], [6.068, 2.523, 21.792], [7.818, 3.637, 22.074], [2.57, 7.776, 21.796], [7.843, 3.796, 19.907], [4.362, 2.644, 18.043], [2.57, 1.053, 23.186], [7.887, 9.207, 19.952], [0.82, 7.442, 23.607], [10.115, 5.323, 15.203], [4.306, 1.186, 19.581], [8.032, 4.015, 14.873], [0.319, 3.382, 9.445], [4.185, 4.581, 15.202], [2.649, 9.739, 14.849], [4.769, 0.442, 15.03], [4.214, 1.418, 12.699], [8.63, 10.166, 15.668], [4.281, 3.829, 19.889], [8.103, 7.886, 16.447], [6.396, 9.341, 14.943], [0.075, 5.266, 13.305], [8.105, 1.908, 16.13], [1.866, 0.341, 12.606], [8.394, 3.853, 11.282], [9.634, 9.653, 17.873], [2.515, 7.778, 15.218]]}, "structure_after_r2SCAN": {"cell_angstrom": [10.5, 10.5, 29.0], "elements": "O Si Si O Si Si O O O O O O O O Si Si O Si O O Si O Si O O O O O O O O O Si Si Si Si O Si O O O O O O O O O Si Si Si O O Si O Si Si Si O O Si O Si O O O O O O O O Si O O O O Hf O Hf Hf O O Hf O O Hf O O O O O O O O O Hf O O O O Hf Hf O Hf Hf Hf O O Hf O Hf O O Hf Hf Hf O Hf O Hf Hf O Hf O O O O O O O O O O O O Hf O O Hf O O Hf Hf O O O O La Mg La O La O La O O O Mg O O Mg O Mg", "tags": "001111010100100111101010100001111000001110011111100001000101111000001001212112212111211222221112121212211222212222211212111111122121111222211212111111111111111111", "positions_angstrom": [[3.792, 8.636, 7.779], [7.759, 6.128, 6.046], [9.093, 1.16, 9.538], [4.113, 9.319, 12.262], [10.43, 8.774, 9.042], [1.358, 7.468, 11.449], [2.529, 9.743, 5.85], [4.305, 5.145, 10.003], [0.84, 8.974, 7.653], [9.546, 7.436, 8.914], [9.82, 1.981, 8.182], [0.315, 0.647, 6.162], [0.68, 8.57, 10.469], [5.934, 2.507, 5.756], [5.158, 8.145, 8.52], [3.261, 0.192, 11.849], [6.235, 2.405, 13.445], [3.073, 1.52, 9.115], [4.422, 4.005, 12.363], [5.305, 6.587, 8.138], [1.318, 9.661, 13.634], [7.894, 6.068, 7.657], [5.179, 5.155, 11.388], [7.062, 10.428, 5.71], [5.505, 2.24, 10.642], [6.581, 5.103, 5.598], [7.075, 1.338, 7.908], [5.059, 8.904, 5.472], [7.426, 7.683, 5.637], [5.216, 8.426, 10.095], [2.875, 7.477, 10.861], [2.182, 1.861, 18.03], [5.213, 2.531, 12.227], [0.003, 4.905, 6.185], [1.467, 10.311, 6.935], [2.9, 5.617, 5.979], [6.392, 8.9, 7.778], [5.436, 4.038, 6.063], [2.066, 5.462, 14.849], [4.975, 6.664, 12.09], [7.507, 1.024, 10.091], [0.161, 3.307, 6.032], [8.515, 2.015, 5.859], [6.67, 4.681, 11.306], [0.775, 6.016, 11.611], [9.697, 2.201, 10.595], [2.344, 2.868, 9.539], [0.772, 2.221, 18.728], [6.106, 1.475, 9.271], [7.073, 1.446, 6.289], [10.377, 5.223, 7.784], [4.625, 1.343, 8.487], [3.629, 8.592, 6.143], [9.173, 4.812, 9.811], [6.535, 8.962, 6.139], [9.963, 1.967, 6.562], [4.356, 5.309, 8.403], [9.834, 1.866, 18.094], [9.2, 5.596, 5.464], [0.766, 5.621, 15.906], [1.431, 8.107, 13.005], [4.31, 7.959, 11.353], [9.566, 10.136, 9.258], [1.372, 5.433, 5.511], [4.016, 4.548, 5.392], [2.956, 5.472, 7.604], [5.168, 4.098, 7.678], [2.117, 0.875, 8.008], [10.365, 9.969, 14.165], [3.246, 7.139, 5.571], [9.157, 5.873, 8.637], [3.2, 0.38, 10.294], [4.259, 7.234, 23.32], [8.582, 4.211, 17.27], [0.761, 10.048, 23.275], [5.966, -0.168, 19.13], [7.704, 6.078, 19.431], [0.761, 3.429, 21.785], [4.261, 8.68, 21.798], [0.824, 4.929, 17.387], [6.013, 4.844, 21.303], [0.754, 8.13, 17.845], [4.345, 6.148, 19.382], [0.858, 7.291, 16.013], [4.26, 3.428, 21.787], [6.058, 6.485, 17.564], [4.222, 8.982, 19.67], [6.013, 10.093, 21.313], [0.76, 4.794, 23.26], [7.758, 10.048, 23.274], [7.763, 4.795, 23.26], [2.511, 4.842, 21.304], [9.768, 6.854, 18.411], [9.19, 3.908, 12.873], [4.172, 7.68, 18.071], [7.758, 1.99, 23.316], [4.124, 7.408, 15.969], [7.758, 7.235, 23.318], [4.032, 2.213, 15.794], [6.01, 6.09, 22.89], [7.821, 7.63, 18.166], [4.259, 1.988, 23.318], [0.761, 8.682, 21.8], [2.548, -0.054, 19.296], [7.662, 2.386, 17.73], [2.511, 2.314, 21.503], [9.511, 7.567, 21.508], [7.76, 8.681, 21.799], [9.509, 10.094, 21.318], [6.01, 4.979, 19.126], [6.01, 7.567, 21.507], [2.51, 10.095, 21.316], [9.51, 6.089, 22.89], [9.509, 0.847, 22.899], [2.51, 6.09, 22.89], [0.781, 1.027, 19.849], [9.373, 4.9, 18.9], [0.76, 1.99, 23.314], [9.482, 0.004, 19.31], [6.01, 0.843, 22.897], [3.474, 4.361, 17.31], [6.153, 7.306, 15.572], [6.163, 5.55, 14.721], [5.972, 8.903, 17.714], [0.77, 3.672, 19.533], [2.241, 6.88, 18.47], [5.876, 1.082, 17.458], [9.51, 2.315, 21.504], [4.264, 10.046, 23.272], [5.999, 3.62, 17.592], [4.262, 4.794, 23.26], [2.56, 9.291, 17.662], [0.738, 9.053, 19.672], [7.705, 0.945, 19.223], [2.615, 4.98, 18.957], [9.511, 4.842, 21.302], [6.009, 2.315, 21.504], [7.759, 3.429, 21.785], [2.511, 7.568, 21.508], [7.781, 3.594, 19.627], [4.3, 2.443, 17.811], [2.51, 0.845, 22.898], [7.825, 9.001, 19.66], [0.76, 7.234, 23.319], [10.018, 5.233, 14.992], [4.256, 0.982, 19.337], [8.014, 3.866, 14.667], [0.403, 3.41, 9.501], [4.134, 4.38, 15.008], [2.524, 9.576, 14.723], [4.649, 0.213, 14.935], [4.073, 1.368, 12.646], [8.512, 9.978, 15.366], [4.232, 3.635, 19.627], [8.034, 7.687, 16.167], [6.307, 9.141, 14.684], [0.127, 5.106, 13.13], [8.057, 1.713, 15.89], [1.779, 0.183, 12.462], [8.372, 3.742, 11.177], [9.586, 9.457, 17.583], [2.471, 7.558, 14.89]]}, "run_times": ["melt and quench of 2 cells with the learned potential PET-MAD, 64 runs (162 atoms): 2,331 to 4,431 s each on 4 vCPUs (AMD EPYC, Intel Xeon).", "r²SCAN relaxation, 128 runs (162 atoms): 132 to 919 s each on 16 vCPUs (AMD EPYC, Intel Xeon).", "HSE06 single point, 4 runs (162 atoms): 407 to 680 s each on 16 vCPUs (AMD EPYC, Intel Xeon)."]}